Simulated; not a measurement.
{"formula": "FrLiZnSe2", "space_group": "I-4m2", "property": "relaxed structure and formation energy", "method": {"name": "r²SCAN+rVV10", "program": "dft", "known_error": "On compounds with a large volume per atom in our tests, it missed measured formation enthalpies by 0.06 eV per atom and volumes by 1.7% on average."}, "notes": ["A learned potential took the relaxation's first steps, and DFT finished it. No distortion of lower symmetry was looked for, except any that an order of spins or orbitals brings, so the crystal may be unstable against one.", "The values with spin–orbit coupling rest on a further run, with no atom moved. All the others leave it out.", "The hull is built from a list of measured and predicted phases of these elements, in the same method. Most of those were relaxed by a learned potential and then loosely by DFT, which in a few left the potential's cell as it was.", "Our list of phases has no other structure of this formula, so none was compared.", "Nearly all the compounds of Fr from which the hull is built are copies of like elements' compounds, so a missing competing phase is likelier than usual.", "Francium has no stable isotope, so this crystal is radioactive.", "The gap in r²SCAN+rVV10 is typically 20 to 30% too narrow, by our tests.", "With spin–orbit coupling a gap in r²SCAN+rVV10 is usually too narrow, so it needn't be nearer the real one than the gap without."], "structure": {"cell": {"a": 4.198, "c": 14.778}, "sites": [["Fr", "2a", 0, 0, 0], ["Li", "2c", 0, 0.5, 0.25], ["Zn", "2d", 0, 0.5, 0.75], ["Se", "4e", 0, 0, 0.3444]], "relaxed_in": "r²SCAN+rVV10", "before_relaxation": {"source": "a guess, made by putting other elements into another crystal's structure, with its cell estimated from like compounds, by learned potentials and a fit to DFT's volumes", "space_group": "I-4m2", "cell": {"a": 4.242, "c": 14.837}, "sites": [["Fr", "2a", 0, 0, 0], ["Li", "2c", 0, 0.5, 0.25], ["Zn", "2d", 0, 0.5, 0.75], ["Se", "4e", 0, 0, 0.3455]]}}, "values": {"formation_energy_eV_per_atom": -1.255, "energy_above_hull_meV_per_atom": 0, "band_gap_eV": 2.32, "gap_is_direct": true, "least_direct_gap_eV": 2.32, "density_g_per_cm3": 5.78, "volume_Å3_per_atom": 26.04, "magnetic_order": "none", "formation_energy_with_spin_orbit_eV_per_atom": -1.255, "band_gap_with_spin_orbit_eV": 2.17, "least_direct_gap_with_spin_orbit_eV": 2.17, "dimensions_of_bonding": 3, "is_polar": false, "nearest_neighbours_Å": {"Li–Se": 2.52, "Zn–Se": 2.52, "Fr–Se": 3.76}, "neighbours": {"Fr": "8 Se at 3.76 Å [FrSe₈ cube]", "Li": "4 Se at 2.52 Å and 4 Zn at 2.97 Å [LiSe₄ tetrahedron]", "Zn": "4 Se at 2.52 Å and 4 Li at 2.97 Å [ZnSe₄ tetrahedron]", "Se": "2 Li at 2.52 Å, 2 Zn at 2.52 Å and 4 Fr at 3.76 Å"}, "lowest_mixture_of_other_formulas": [{"formula": "Fr2Zn3Se4", "space_group": "Ibam", "share_of_atoms": 0.45, "formation_energy_eV_per_atom": -1.077, "structure_is_by_analogy": true}, {"formula": "Li2Se", "space_group": "Fm-3m", "share_of_atoms": 0.3, "formation_energy_eV_per_atom": -1.42, "structure_is_from": "the Materials Project"}, {"formula": "Fr2ZnSe2", "space_group": "Ibam", "share_of_atoms": 0.25, "formation_energy_eV_per_atom": -1.199, "structure_is_by_analogy": true}], "energy_above_that_mixture_meV_per_atom": -45}, "notes_on_the_results": {"notes": ["Through its 4 Se, Li shares edges with 4 Zn, and corners with 4 Li (Li–Se–Li 113°). Through its 4 Se, Zn shares edges with 4 Li, and corners with 4 Zn (Zn–Se–Zn 113°). That count leaves out Fr.", "The formation energy is relative to bcc Fr (a calculated form, as the solid has never been made), bcc Li, hcp Zn and trigonal Se.", "The relaxed crystal is itself among the listed phases, one built by analogy with a form of CsLiZnSe₂.", "No moments survive from a start with parallel spins.", "The band gap is direct, at Γ."]}, "run_times": {"relaxation_and_ground_state": ["The learned potential PET-MAD, first guess at the structure, which DFT may not use (5 atoms): 9 s on 4 vCPUs (AMD EPYC).", "r²SCAN+rVV10 single point, 3 runs (5 atoms): from 12 s (75 k-points) to 54 s (64 k-points, spin-polarised) on 4 vCPUs (Intel Xeon), summing to 96 s.", "r²SCAN+rVV10 relaxation (5 atoms, 64 k-points, 5 steps): 63 s on 4 vCPUs (Intel Xeon).", "r²SCAN+rVV10 single point with band energies, 2 runs (5 atoms, 64 k-points): 17 s (bands at 3 k-points) and 21 s (bands at 54 k-points) on 4 vCPUs (Intel Xeon).", "r²SCAN+rVV10+SOC single point with band energies (5 atoms, 75 k-points, bands at 7 k-points): 34 s on 4 vCPUs (Intel Xeon).", "r²SCAN+rVV10+SOC single point with band energies (5 atoms, 75 k-points, with a search for the band edges over many further k-points): 18 s on 16 vCPUs (AMD EPYC).", "Together these used 21 vCPU-minutes."]}}